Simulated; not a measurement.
{"formula": "Tb5Ga3", "space_group": "I4/mcm", "property": "orbital make-up of the electronic states", "method": {"name": "r²SCAN, with Löwdin's projections of the states", "program": "our DFT code", "known_error": "In our tests on 61 crystals, our DFT code and VASP agreed within 0.05 eV on a centre and 1 point on a share nine times in ten, but another choice of orbitals often changes a share by 10 to 60% of itself, and typically moves a centre by 0.1 eV, or by 0.3 for an early metal's d and 0.7 for a metal's p."}, "notes": ["Our DFT code projects the states on free atoms' orbitals, made orthogonal by Löwdin's method, and our own script averages over energy, so counts and shares are approximate.", "A shell's centre is the mean energy of the middle 80% of its filled states, over all its element's atoms, and its marks are the means around their 10% and 90% points. Its count includes its share of the bonds, so a formally empty shell has one too.", "Energies are from the Fermi level, and states are counted down to −17 eV. A shell may have gaps between its marks, so its centre is a mean and needn't be a level. Weight in a distant band can pull a mark far out, and the centre too.", "Densities of states are of both spins, and are converged to about 5%, except beside narrow peaks and in dips. Those at the Fermi level are averaged over about 0.1 eV, so beside a steep edge they take in its tail.", "The rest of the states lies in shells that aren't named, such as most elements' outer s, or in no orbital, as between the atoms. Most metals' empty p shells aren't projected on, so their neighbours' counts and shares take in part of that weight.", "The d shell of Tb is wide enough to take in part of the neighbours' states, so its weight in the filled states and at the Fermi level can be too high.", "The remaining notes are on the crystal's structure and ground state.", "Tb is calculated as trivalent, with its 4f electrons held in the core, so their moment and levels are left out. Its PAW file is pslibrary's, regenerated with an added f projector that was set by agreement with VASP."], "caution": "The crystal's structure or ground state is in some doubt; see the notes after the results.", "structure": {"cell": {"a": 7.637, "c": 14.173}, "sites": [["Tb", "4c", 0, 0, 0], ["Tb", "16l", 0.1712, 0.6712, 0.1471], ["Ga", "4a", 0, 0, 0.25], ["Ga", "8h", 0.3797, 0.8797, 0]], "relaxed_in": "r²SCAN", "starting_structure": "a calculated one from the Materials Project"}, "values": {"filled_shells": {"Tb 5d": {"electrons_per_atom": 2.0, "centre_eV": -1.57, "lower_mark_eV": -5.1, "upper_mark_eV": -0.3}, "Ga 4s": {"electrons_per_atom": 1.1, "centre_eV": -6.24, "lower_mark_eV": -7.6, "upper_mark_eV": -4.0}, "Ga 4p": {"electrons_per_atom": 2.5, "centre_eV": -1.65, "lower_mark_eV": -3.9, "upper_mark_eV": -0.5}}, "states_at_the_fermi_level_per_eV_per_atom": 0.73, "mean_states_per_eV_per_atom_in_ranges_from_the_fermi_level": {"−1.5 to 0 eV": 0.89, "−0.3 to 0 eV": 0.54, "0 to 0.3 eV": 1.0, "0 to 1.5 eV": 0.95}, "shares_at_the_fermi_level_percent": {"Tb 5d": 76, "Ga 4p": 17, "Ga 4s": 1, "the rest": 6}, "states_at_the_fermi_level_per_eV_per_atom_of_its_element": {"Tb 5d": 0.88, "Ga 4s": 0.023, "Ga 4p": 0.33}}, "ground_state": {"method": "r²SCAN", "program": "our DFT code", "energy_above_hull_meV_per_atom": 14, "magnetic_order_without_4f_moments": "ferromagnetic", "kind_of_order_is_decided_in_this_method": false}, "notes_on_the_results": {"notes": ["Within 1.5 eV of the Fermi level the density of states, per eV and atom and averaged over about 0.1 eV, is highest (1.47) at −0.95 eV. It stays above half of that from −1.23 to −0.48 eV. Within 1.5 eV of the Fermi level it is lowest (0.32) at the upper end of that range.", "The remaining notes are on the crystal's structure and ground state.", "The magnetic order is undecided, since the lowest states are too close to rank with confidence. DFT often gives a metal weak moments, outside its 4f shells, that the real one lacks, so this one's may not be real.", "Its lanthanide's own metal may have a lower magnetic order or stacking than we have counted, which could raise the energy above the hull slightly."]}, "run_times": {"this_property": ["Our DFT code, r²SCAN single point with density of states, 4 runs (16 atoms, 10×10×10 k-mesh for the density of states, spin-polarised): from 2.1 min (6×6×6 k-mesh) to 3.5 min (8×8×8 k-mesh) on 16 vCPUs (AMD EPYC), summing to 10 min."]}}